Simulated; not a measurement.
{"property": "XPS core-level shifts at a defect", "host": "β-Ga₂O₃", "formula": "Ga2O3", "space_group": "C2/m", "defect": "C on a site of O", "symbol": "C_O(0)", "charge": 0, "series": ["Core-level shifts of C in β-Ga₂O₃", "Core-level shifts of the host's atoms around a guest on a site of O in β-Ga₂O₃"], "method": "Every value is calculated by DFT, and not measured, in the plane-wave PAW program VASP 6.6.1. The cell has 170 sites, on a lattice from r²SCAN in our DFT code, with one mean-value k-point, a cutoff of 410 eV, a finer grid for the density than usual and the PAW files C, Ga_d_GW and O. The start is the lowest state of this charge in an earlier search of many sites, shapes and spins, in r²SCAN and HSE06. Its relaxation is in the meta-GGA r²SCAN, as a closed shell. That state's bonds, charges and core levels are used to choose at most three atoms, within 5.5 Å of the defect. On that structure, r²SCAN, the screened hybrid HSE06 and the GGA PBEsol give each one's binding energy as the difference of two total energies (ΔSCF), without and with a whole core hole. Its electron leaves the cell, the valence electrons relax, and the atoms and the other core electrons are held. The hole has no spin, and there is no spin–orbit coupling. Such an energy holds a constant of the PAW file, so only its shift is given, from a reference in the same supercell. Our own code aligns each cell with the perfect one by its far atoms' core levels, and takes out the potential of a charged defect's images, as Kumagai and Oba's point charges (Phys. Rev. B 89, 195205) in the crystal's calculated static permittivity. Bader charges are from critic2, with the smooth valence density summed in the whole density's basins, so they can differ from all-electron ones. The warm-ups start from neutral atoms' density, which in a charged cell draws a harmless warning from VASP's mixer (BRMIX).", "definitions": "A positive shift is to a higher binding energy. It's that between two peaks of one sample, with one Fermi level, in the limit of few defects. A defect that moves the Fermi level also moves all the peaks together, which isn't counted. A charged defect's own potential is counted, with no screening by free carriers or by a nearby defect of the other sign. The initial-state part is from the Kohn–Sham core level in the ground state, and the screening part is the rest, which is negative where the electrons screen the hole better than at the reference. The final state is the one that an SCF with a closed shell reached, and there are no satellites, widths or intensities. Few atoms lie beside a dilute defect, so a shift doesn't show that its peak could be seen. A small v is a vacancy.", "lab_check": "This method missed its lab check, whose mark was a mean miss of 25%. On 36 shifts of a host's atom with one or two known bonds changed, r²SCAN's mean miss was 0.63 eV, or 56% of the measured shifts' mean size (59% in HSE06 and 52% in PBEsol). Of the 34 that were measured at 0.3 eV or more, it gave 33 the right sign and 1 almost no shift, but it gave the smaller shift of Si–H in silicon the wrong sign. All are lines of O, C, Si, Ge or As, so no metal's line was checked, and none was measured at a lone defect in a bulk crystal. They are of the same bond at a surface, at an interface or in a film, where its strain, screening and charge differ. Our shift was too large in 13 of the 14 where our defect was charged (mostly O–H), and too small in 15 of the 22 where it was neutral. On 6 shifts between two forms of a guest, mostly in heavily doped or implanted samples, r²SCAN's mean miss was 2.55 eV (89%), with every sign right. Most of that miss is from two shifts in SiO₂ between forms of opposite charge, which it made about 2.5 times too large.", "known_error": "In our tests in r²SCAN, a cell about twice as large moved 35 shifts at 16 charged defects by a mean 0.02 eV (1.5% of their mean size) and at most 0.08, and 12 shifts at 6 neutral ones by a mean 0.04 eV (6%) and at most 0.15, at a deep defect in silicon. A cutoff of 600 eV with harder PAW files for the light elements moved 20 shifts by a mean 0.01 eV (0.7%). Like atoms' core levels in the perfect cells differ by up to 0.04 eV, and mostly by under 0.01, so a shift of under 0.1 eV means little. Searching 61 defects again, with three times the random moves, found a lower state at 7 of their 183 stable charges (4%).", "lines": [{"line": "C 1s", "atom": "C1", "which": "the defect's own C", "neighbours_in_r²SCAN": "1 O at 1.62 Å and 3 Ga at 1.94 to 1.97 Å", "Bader_charge_in_r²SCAN_e": -0.79, "against": "the line of C_i(+4) in the same crystal", "note": "With the hole in the reference the lowest empty level lies only 0.03 eV in r²SCAN above the highest filled one, at this k-point, and the far atoms feel only part of the charge that they do of a hole in the perfect crystal (50% in r²SCAN). So some charge may have fallen towards that hole, or another final state may lie close by, and this shift is less sure.", "shift_eV": {"r²SCAN": -8.29, "HSE06": -8.72}, "no_value": {"PBEsol": "Its reference gave no value. With the core hole, the far atoms feel about half of the usual charge or less, by a rough test of ours. So unless a filled defect level is only polarised, the valence band may have given the defect much of an electron, leaving a hole spread over the cell, whose energy this cell can't give."}, "agreement_between_methods": "The two methods agree on the sign. They span 0.43 eV, or 5% of their mean size.", "parts_in_r²SCAN_eV": {"initial_state": -7.39, "screening": -0.9}, "alignment_and_images_included_in_r²SCAN_eV": -1.2, "reference_sites_in_r²SCAN": [{"neighbours": "3 O at 1.29 to 1.30 Å", "Bader_charge_e": 2.3}]}, {"line": "Ga 2p", "atom": "Ga5", "which": "the Ga whose bonds the defect changes most, or one of several such, which is on or near a site of its own, 2.0 Å from the nearest part of the defect", "neighbours_in_r²SCAN": "5 O at 1.96 to 2.21 Å and 1 C at 1.97 Å", "Bader_charge_in_r²SCAN_e": 1.81, "against": "the line of Ga on the same kind of site in the perfect crystal", "shift_eV": {"r²SCAN": -0.48, "HSE06": -0.51, "PBEsol": -0.46}, "shift_from_the_mean_line_of_all_its_sites_eV": {"r²SCAN": -0.53, "HSE06": -0.56, "PBEsol": -0.53}, "agreement_between_methods": "The three methods agree on the sign. They span 0.05 eV, or 10% of their mean size.", "parts_in_r²SCAN_eV": {"initial_state": -0.24, "screening": -0.24}, "alignment_and_images_included_in_r²SCAN_eV": 0.01, "reference_sites_in_r²SCAN": [{"share": 0.5, "neighbours": "4 O at 1.84 to 1.87 Å", "Bader_charge_e": 1.91, "shift_from_the_mean_eV": 0.04}, {"is_this_atom's": true, "share": 0.5, "neighbours": "6 O at 1.94 to 2.08 Å", "Bader_charge_e": 2.0, "shift_from_the_mean_eV": -0.04}]}, {"line": "O 1s", "atom": "O2", "which": "the O whose bonds the defect changes most, or one of several such, which is on or near a site of its own, 1.6 Å from the nearest part of the defect", "neighbours_in_r²SCAN": "1 C at 1.62 Å and 3 Ga at 1.97 to 2.19 Å", "Bader_charge_in_r²SCAN_e": -1.15, "against": "the line of O on the same kind of site in the perfect crystal", "shift_eV": {"r²SCAN": 1.62, "HSE06": 1.64, "PBEsol": 1.64}, "shift_from_the_mean_line_of_all_its_sites_eV": {"r²SCAN": 1.74, "HSE06": 1.77, "PBEsol": 1.75}, "agreement_between_methods": "The three methods agree on the sign. They span 0.02 eV, or 1% of their mean size.", "parts_in_r²SCAN_eV": {"initial_state": 2.11, "screening": -0.49}, "alignment_and_images_included_in_r²SCAN_eV": 0.01, "reference_sites_in_r²SCAN": [{"share": 0.33, "neighbours": "4 Ga at 1.87 to 2.08 Å", "Bader_charge_e": -1.31, "shift_from_the_mean_eV": 0.1}, {"is_this_atom's": true, "share": 0.33, "neighbours": "3 Ga at 1.84 to 1.94 Å", "Bader_charge_e": -1.3, "shift_from_the_mean_eV": 0.12}, {"share": 0.33, "neighbours": "3 Ga at 1.84 to 1.94 Å", "Bader_charge_e": -1.3, "shift_from_the_mean_eV": -0.22}]}], "structure_in_r²SCAN": {"shape": "One C lies 0.59 Å from a 3-fold site of O, with 1 O at 1.62 Å and 3 Ga at 1.94 to 1.97 Å. The site of O that holds C is of kind 2 of 3, which has 3 Ga at 1.84 to 1.94 Å in the perfect crystal.", "largest_force_eV_per_Å": 0.03, "triplet_above_the_closed_shell_at_this_structure_and_k_point_eV": 3.06, "nearest_and_most_shifted_atoms": {"columns": "atom, x, y and z (Å from the defect's middle), Bader charge (e), and initial-state shift (eV; C 1s, Ga 2p and O 1s) from its own site in the perfect crystal, or for one of the defect's own atoms from its reference", "rows": ["C1 0.000 0.000 0.000 -0.79 -7.39", "O2 0.366 -0.001 -1.575 -1.15 +2.11", "Ga3 0.915 -1.509 0.795 +1.70 -0.29", "Ga4 0.917 1.509 0.797 +1.70 -0.28", "Ga5 -1.956 0.000 0.260 +1.81 -0.24", "O6 -1.862 -1.658 -1.205 -1.30 -0.27", "O7 -1.865 1.662 -1.199 -1.30 -0.28", "O8 2.375 1.563 -0.435 -1.31 -0.13", "O9 2.373 -1.566 -0.438 -1.30 -0.13", "Ga10 -0.488 1.572 -2.394 +1.89 +0.42", "Ga11 -0.487 -1.571 -2.404 +1.89 +0.44", "Ga12 2.549 -0.003 -1.750 +1.97 +0.33", "O13 -2.330 -1.543 1.411 -1.30 -0.06", "O14 -2.332 1.543 1.410 -1.30 -0.06", "O15 -0.046 -3.090 0.586 -1.30 -0.23", "O16 -0.045 3.091 0.595 -1.30 -0.24"]}, "references": {"C_i(+4)": "One C lies between the sites, with 3 O at 1.29 to 1.30 Å. Of the host's other atoms, these have drawn apart: Ga–O from 1.94 to 2.81 Å and Ga–O from 1.94 to 2.80 Å."}, "primitive_cell_Å": ["0.0000 3.0398 0.0000", "-1.3888 0.0000 5.6410", "6.1283 -1.5199 0.0022"], "supercell_matrix": [[-2, -2, -1], [-4, 1, 0], [1, -1, -2]], "nearest_image_Å": 12.6}, "run_times": ["r²SCAN relaxation in VASP, with core levels and a triplet's single point, 2 runs (170 to 171 atoms): 2,735 to 2,784 s each on 16 vCPUs (AMD EPYC).", "r²SCAN relaxation of the perfect cell in VASP, with core levels (170 atoms): 1,010 s on 16 vCPUs (AMD EPYC).", "r²SCAN single point in VASP, and its Bader charges in critic2, 3 runs (170 to 171 atoms): 583 to 634 s each on 16 vCPUs (AMD EPYC).", "r²SCAN single points without a core hole and with each, in VASP, from a semilocal warm-up, 4 runs (170 to 171 atoms): 1,488 to 2,211 s each on 16 vCPUs (AMD EPYC, Intel Xeon).", "HSE06 single point without a core hole, in VASP, from a semilocal warm-up, 3 runs (170 to 171 atoms): 1,818 to 3,892 s each on 16 vCPUs (AMD EPYC, Intel Xeon).", "HSE06 single point with a core hole, in VASP, from a semilocal warm-up, 9 runs (170 to 171 atoms): 1,789 to 4,410 s each on 16 vCPUs (AMD EPYC, Intel Xeon).", "PBEsol single points without a core hole and with each, in VASP, from a semilocal warm-up, 4 runs (170 to 171 atoms): 679 to 1,207 s each on 16 vCPUs (AMD EPYC, Intel Xeon).", "PBEsol single point without a core hole, in VASP, from a semilocal warm-up (170 atoms): 371 s on 16 vCPUs (AMD EPYC)."]}